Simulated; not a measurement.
{"formula": "Ba2SrWO6", "space_group": "R-3", "property": "relaxed structure and formation energy", "method": {"name": "r²SCAN", "program": "dft", "known_error": "On oxides and halides in our tests, it missed measured formation enthalpies by 0.07 eV per atom and volumes by 1% on average. Its competing phases and elements may have used any of our builds. Put on one zero, their energies agreed within 0.13 meV per atom in nine of ten, but about one magnetic run in fifty ended in another state."}, "notes": ["A learned potential took the relaxation's first steps, and DFT finished it. No distortion of lower symmetry was looked for, except any that an order of spins or orbitals brings, so the crystal may be unstable against one.", "The values with spin–orbit coupling rest on a further run, with no atom moved. All the others leave it out.", "The hull is built from a list of measured and predicted phases of these elements, in the same method. Most of those were relaxed by a learned potential and then loosely by DFT, which in a few left the potential's cell as it was.", "In our tests the cohesive energies of 22 transition metals missed by 0.4 eV per atom on average, and a compound carries its elements' errors in proportion.", "Through its 9 O, Ba shares faces with 1 Sr and 1 W, edges with 6 Ba, 3 Sr and 3 W, and corners with 6 Ba. Through its 6 O, Sr shares faces with 2 Ba, edges with 6 Ba, and corners with 6 W. Through its 6 O, W shares faces with 2 Ba, edges with 6 Ba, and corners with 6 Sr.", "The formation energy is relative to bcc Ba, fcc Sr (ferromagnetic in r²SCAN, unlike the real metal; the moments lower that metal by about 8 meV per Sr atom), bcc W and O₂ molecules.", "In a wide-gap oxide of Ti, V, Nb, Ta, Mo or W, the gap in r²SCAN is typically 0 to 15% below the measured edge of absorption, by our tests."], "structure": {"cell": {"a": 6.125, "c": 14.634}, "sites": [["Ba", "6c", 0, 0, 0.2525], ["Sr", "3a", 0, 0, 0], ["W", "3b", 0, 0, 0.5], ["O", "18f", 0.0444, 0.4612, 0.2426]], "relaxed_in": "r²SCAN", "before_relaxation": {"source": "a calculated one from the Materials Project", "space_group": "R-3", "cell": {"a": 6.218, "c": 14.905}, "sites": [["Ba", "6c", 0, 0, 0.2532], ["Sr", "3a", 0, 0, 0], ["W", "3b", 0, 0, 0.5], ["O", "18f", 0.0429, 0.4607, 0.243]]}}, "values": {"formation_energy_eV_per_atom": -2.994, "energy_above_hull_meV_per_atom": 0, "cohesive_energy_eV_per_atom": 6.08, "band_gap_eV": 3.46, "gap_is_direct": true, "least_direct_gap_eV": 3.46, "density_g_per_cm3": 6.73, "volume_Å3_per_atom": 15.85, "magnetic_order": "none", "formation_energy_with_spin_orbit_eV_per_atom": -2.989, "band_gap_with_spin_orbit_eV": 3.44, "least_direct_gap_with_spin_orbit_eV": 3.44, "dimensions_of_bonding": 3, "is_polar": false, "nearest_neighbours_Å": {"W–O": 1.93, "Sr–O": 2.43, "Ba–O": 2.7}, "neighbours": {"Ba": "9 O (3 at 2.70, 3 at 2.97 and 3 at 3.12 Å) [3 more O at 3.45 Å]", "Sr": "6 O at 2.43 Å [SrO₆ octahedron, angles 87 to 93°]", "W": "6 O at 1.93 Å [WO₆ octahedron]", "O": "1 W at 1.93 Å, 1 Sr at 2.43 Å and 3 Ba (1 at 2.70, 1 at 2.97 and 1 at 3.12 Å)"}, "shortest_distances_of_other_pairs_Å": {"Ba–W": 3.62, "Ba–Sr": 3.7}, "lowest_mixture_of_other_formulas": [{"formula": "Ba3WO6", "space_group": "P1", "share_of_atoms": 0.667, "formation_energy_eV_per_atom": -2.94, "structure_is_by_analogy": true}, {"formula": "Sr3WO6", "space_group": "Cc", "share_of_atoms": 0.333, "formation_energy_eV_per_atom": -2.993, "structure_is_from": "the Materials Project"}], "energy_above_that_mixture_meV_per_atom": -36}, "notes_on_the_results": {"notes": ["Another structure of this formula, one from the Materials Project in space group C2/m, lies 1 meV per atom below the crystal, which counts as a tie, and has nearly the same volume.", "The relaxed crystal is itself among the listed phases, one from the Materials Project, and the Materials Project or the COD lists a sample in its space group.", "No moments survive from a start with parallel spins.", "The band gap is direct, at the zone-boundary point k = (0, 0.5, 1). Here k is in the reciprocal axes of the conventional cell."]}, "run_times": {"relaxation_and_ground_state": ["The learned potential PET-MAD, first guess at the structure, which DFT may not use (10 atoms): 9 s on 4 vCPUs (AMD EPYC).", "r²SCAN single point, 3 runs (10 atoms): from 9 s (50 k-points) to 13 s (6×6×6 k-mesh) on 4 vCPUs (AMD EPYC), summing to 32 s.", "r²SCAN relaxation (10 atoms, 4×4×4 k-mesh, 4 steps): 11 s on 4 vCPUs (AMD EPYC).", "r²SCAN single point with band energies, 3 runs (10 atoms, 4×4×4 k-mesh): from 9 s (bands at 30 k-points) to 12 s (bands at 60 k-points) on 4 vCPUs (AMD EPYC), summing to 31 s.", "r²SCAN+SOC single point with band energies (10 atoms, 50 k-points, bands at 10 k-points): 7 s on 16 vCPUs (AMD EPYC).", "Together these used 7.4 vCPU-minutes."]}}